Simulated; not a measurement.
{"formula": "ZrAuGe2", "space_group": "P4/nmm", "property": "relaxed structure and formation energy", "method": {"name": "r²SCAN", "program": "dft", "known_error": "On alloys and other crystals with few anions or none in our tests, it missed measured formation enthalpies by 0.05 eV per atom and volumes by 1.5% on average. Its competing phases and elements may have used any of our builds. Put on one zero, their energies agreed within 0.13 meV per atom in nine of ten, but about one magnetic run in fifty ended in another state."}, "notes": ["A learned potential took the relaxation's first steps, and DFT finished it. No distortion of lower symmetry was looked for, except any that an order of spins or orbitals brings, so the crystal may be unstable against one.", "The values with spin–orbit coupling rest on a further run, with no atom moved. All the others leave it out.", "The hull is built from a list of measured and predicted phases of these elements, in the same method. Most of those were relaxed by a learned potential and then loosely by DFT, which in a few left the potential's cell as it was.", "In our tests the cohesive energies of 22 transition metals missed by 0.4 eV per atom on average, and a compound carries its elements' errors in proportion.", "The states at the Fermi level are averaged over about 0.1 eV.", "A label such as Ge1 counts that element's sites, in the structure's order.", "The formation energy is relative to ω-Zr (lower in r²SCAN than its usual form), fcc Au and diamond Ge.", "Our list of phases has no other structure of this formula, so none was compared."], "structure": {"origin_choice": 2, "cell": {"a": 3.912, "c": 9.478}, "sites": [["Zr", "2c", 0.25, 0.25, 0.2716], ["Au", "2a", 0.75, 0.25, 0], ["Ge", "2b", 0.75, 0.25, 0.5], ["Ge", "2c", 0.25, 0.25, 0.7945]], "relaxed_in": "r²SCAN", "before_relaxation": {"source": "a calculated one from the Alexandria database", "space_group": "P4/nmm", "origin_choice": 2, "cell": {"a": 3.947, "c": 9.501}, "sites": [["Zr", "2c", 0.25, 0.25, 0.2712], ["Au", "2a", 0.75, 0.25, 0], ["Ge", "2b", 0.75, 0.25, 0.5], ["Ge", "2c", 0.25, 0.25, 0.7913]]}}, "values": {"formation_energy_eV_per_atom": -0.43, "energy_above_hull_meV_per_atom": 67, "cohesive_energy_eV_per_atom": 4.65, "band_gap_eV": 0.0, "states_at_fermi_level_per_eV_per_atom": 0.39, "unenhanced_sommerfeld_coefficient_mJ_per_K2_per_mol_of_atoms": 0.93, "density_g_per_cm3": 9.92, "volume_Å3_per_atom": 18.13, "magnetic_order": "none", "formation_energy_with_spin_orbit_eV_per_atom": -0.438, "band_gap_with_spin_orbit_eV": 0.0, "states_at_fermi_level_with_spin_orbit_per_eV_per_atom": 0.4, "dimensions_of_bonding": 3, "is_polar": false, "nearest_neighbours_Å": {"Au–Ge": 2.76, "Ge–Ge": 2.77, "Zr–Ge": 2.84}, "neighbours": {"Zr": "8 Ge (4 at 2.84 and 4 at 2.92 Å) and 4 Au at 3.23 Å [distorted cuboctahedron]", "Au": "4 Ge at 2.76 Å, 4 Au at 2.77 Å and 4 Zr at 3.23 Å [cuboctahedron]", "Ge1": "4 Ge at 2.77 Å and 4 Zr at 2.92 Å", "Ge2": "4 Au at 2.76 Å and 4 Zr at 2.84 Å"}, "shortest_distances_of_other_pairs_Å": {"Zr–Zr": 3.91}, "lowest_mixture_of_other_formulas": [{"formula": "ZrGe2", "space_group": "Cmcm", "share_of_atoms": 0.562, "formation_energy_eV_per_atom": -0.625, "structure_is_from": "the Materials Project"}, {"formula": "ZrAu4", "space_group": "Pnma", "share_of_atoms": 0.312, "formation_energy_eV_per_atom": -0.464, "structure_is_from": "the Materials Project"}, {"formula": "Ge", "share_of_atoms": 0.125}], "energy_above_that_mixture_meV_per_atom": 67}, "notes_on_the_results": {"notes": ["The relaxed crystal is itself among the listed phases, one built by analogy with a form of ZrCuGe₂.", "No lower state came from starting with parallel or opposed spins."]}, "run_times": {"relaxation_and_ground_state": ["The learned potential PET-MAD, first guess at the structure, which DFT may not use (8 atoms): 12 s on 4 vCPUs (AMD EPYC).", "r²SCAN single point, 9 runs: from 8 s (8 atoms, 64 k-points, spin-polarised) to 39 s (16 atoms, 128 k-points, spin-polarised, light settings) on 4 vCPUs (AMD EPYC), summing to 2.7 min.", "r²SCAN single point, 2 runs (16 atoms, 128 k-points, spin-polarised, light settings): 14 to 17 s each on 16 vCPUs (AMD EPYC).", "r²SCAN relaxation (8 atoms, 256 k-points, 5 steps): 14 s on 4 vCPUs (AMD EPYC).", "r²SCAN single point with band energies (8 atoms, 294 k-points, bands at 160 k-points): 15 s on 4 vCPUs (AMD EPYC).", "r²SCAN single point with density of states (8 atoms, 128 k-points, 1,024-point k-mesh for the density of states): 15 s on 4 vCPUs (AMD EPYC).", "r²SCAN+SOC single point with density of states (8 atoms, 128 k-points, 1,024-point k-mesh for the density of states): 20 s on 16 vCPUs (AMD EPYC).", "Together these used 28 vCPU-minutes."]}}